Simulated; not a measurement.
{"formula": "CaMnTe2", "space_group": "P-3m1", "property": "band gap", "method": {"name": "HSE06, without phonons or spin–orbit coupling, but for the values that name the coupling", "program": "dft", "known_error": "In our tests on eight chalcogenides of divalent manganese, HSE06 missed the measured gap by 0.3 eV on average, and was about 1 eV too narrow in the one oxide."}, "notes": ["Whether the gap is direct is judged in the zone of the magnetic cell, which is 4 times as large as the crystal's primitive cell and folds its bands.", "That is with the moments along c, and is only an estimate, since a magnet's band edges may be other states in the two methods.", "The remaining notes are on the crystal's structure and ground state.", "r²SCAN+rVV10 can choose the wrong magnetic order, or give one to a crystal that really has none."], "structure": {"cell": {"a": 4.265, "c": 7.151}, "sites": [["Ca", "1a", 0, 0, 0], ["Mn", "1b", 0, 0, 0.5], ["Te", "2d", "1/3", "2/3", 0.2749]], "relaxed_in": "r²SCAN+rVV10", "starting_structure": "a calculated one from the Alexandria database"}, "values": {"band_gap_eV": 1.87, "gap_type": "indirect", "least_direct_gap_eV": 1.97, "band_gap_with_spin_orbit_eV": 1.81}, "ground_state": {"method": "r²SCAN+rVV10", "program": "dft", "energy_above_hull_meV_per_atom": 60, "band_gap_eV": 1.27, "band_gap_with_spin_orbit_eV": 1.21, "magnetic_order": "antiferromagnetic"}, "notes_on_the_results": {"notes": ["The gap with spin–orbit coupling is HSE06's, less the 0.06 eV that the coupling takes from the gap in r²SCAN+rVV10 on this structure."]}, "run_times": {"this_property": ["HSE06 single point with band energies (16 atoms, 18 k-points, bands at 7 k-points, spin-polarised): 86 s on 16 vCPUs (AMD EPYC)."]}}